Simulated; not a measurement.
{"formula": "Y3Zn4Si4", "space_group": "Immm", "property": "surface energy and work function", "of": {"face": "(0 1 0)", "termination": "Y3Zn4Si4, with Y3Zn4Si4 at 2.04 Å beneath it as cut"}, "method": {"name": "r²SCAN on a slab", "program": "dft", "known_error": "In our r²SCAN tests, work functions were 0.2 eV too low on average and up to 0.7 (37 faces of 16 crystals), and five elements' mean surface energies within 21% of measurement; compounds' are untested."}, "notes": ["The surface stress is rough: in our test on one face of a metal, it went from 0.8 to 1.9 N/m with the mesh and the thickness.", "The cut breaks 16.2 Y–Si (3.09 to 3.10 Å), 12.1 Y–Zn (3.11 to 3.31 Å), 8.1 Zn–Si (2.34 to 2.51 Å) and 4.0 Zn–Zn (2.87 Å) bonds per nm², for the two new faces together.", "The slab is bare and stoichiometric. A learned potential (PET-OMat) chose its cut and starting positions, from which r²SCAN relaxed it. A reconstruction may have been missed, and no other thickness was tried."], "structure": {"cell": {"a": 4.044, "b": 4.077, "c": 24.423}, "sites": [["Y", "2a", 0, 0, 0], ["Y", "4j", 0.5, 0, 0.3567], ["Zn", "4i", 0, 0, 0.2503], ["Zn", "4j", 0.5, 0, 0.0943], ["Si", "4i", 0, 0, 0.4524], ["Si", "4j", 0.5, 0, 0.1898]], "relaxed_in": "r²SCAN", "starting_structure": "a calculated one from the Open Quantum Materials Database", "slab": {"atoms": 66, "thickness_A": 12.2, "surface_cell": {"a": 4.04, "b": 24.42, "gamma": 90.0}}}, "values": {"surface_energy_J_per_m2": 1.42, "work_function_eV": 4.16, "tensile_surface_stress_averaged_over_directions_N_per_m": 1.7, "outer_atoms_move_out_from_slab_middle_A": {"Y": {"least": -0.17, "greatest": 0.03}, "Zn": {"least": -0.04, "greatest": 0.34}, "Si": 0.02}}, "ground_state": {"method": "r²SCAN", "program": "dft", "energy_above_hull_meV_per_atom": 7, "magnetic_order": "none"}, "run_times": {"this_property": ["The learned potential PET-OMat, first guess at the structure, which DFT may not use (11 atoms): 11 s on 4 vCPUs (AMD EPYC).", "The learned potential PET-OMat, screening and relaxations of candidate slabs, 3 runs (at most 112 atoms): from 30 s (1 face) to 4.7 min (14 faces) on 16 vCPUs, summing to 5.9 min.", "r²SCAN relaxation in a fixed cell, 3 runs (cell with vacuum): from 49 s (44 atoms, 21 k-points, 5 steps) to 67 s (66 atoms, 18 k-points, 5 steps) on 16 vCPUs, summing to 3.0 min.", "r²SCAN single point, 6 runs: from 39 s (11 atoms, 1,000 k-points) to 71 s (44 atoms, 40 k-points, cell with vacuum) on 16 vCPUs, summing to 5.4 min.", "Together these used 3.8 vCPU-hours.", "These runs were for 3 cuts of its faces together."]}}